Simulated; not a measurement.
{"formula": "Sr2AgSb", "space_group": "Fm-3m", "property": "refractive index and optical absorption", "method": {"name": "r²SCAN+rVV10 by independent particles, moved to HSE06's gap, without excitons, local fields, phonons or spin–orbit coupling", "program": "dft", "known_error": "In our tests on 54 crystals with direct gaps over 1.2 eV, it missed the refractive index measured below the gap by 3% on average, while Abbe numbers were about a quarter too high, and absorption near the edge was often only half the measured."}, "notes": ["If p, d or f levels of Sb form a band edge, spin–orbit coupling mixes them, which can brighten a weak or forbidden transition, though not one that parity forbids.", "The onsets share the error of HSE06's gap. In our tests on 80 compounds of Cu or Ag, HSE06 missed the measured gap by 0.35 eV on average, and was usually too narrow."], "caution": "Some of these results are doubtful; see the notes after them.", "values": {"refractive_index_at_long_wavelengths": 5.92, "electronic_permittivity": 35.0, "refractive_index_at_589_nm": 2.71, "abbe_number": null, "onset_of_direct_absorption_at_1_per_μm_eV": 0.43, "onset_above_band_gap_eV": 0.15, "onset_of_direct_absorption_at_10_per_μm_eV": 0.6, "direct_absorption_at_589_nm_per_μm": 27, "efficiency_of_an_ideal_solar_cell_0.5_μm_thick_by_direct_absorption_percent": 4.1}, "structure": {"cell": {"a": 7.884}, "sites": [["Sr", "8c", 0.25, 0.25, 0.25], ["Ag", "4a", 0, 0, 0], ["Sb", "4b", 0.5, 0.5, 0.5]], "relaxed_in": "r²SCAN+rVV10", "starting_structure": "a calculated one from the Alexandria database"}, "ground_state": {"method": "r²SCAN+rVV10", "program": "dft", "energy_above_hull_meV_per_atom": 85, "magnetic_order": "none"}, "notes_on_the_results": {"notes": ["Every transition is moved down by 0.09 eV, which makes the least direct gap 0.39 eV, as in HSE06. The band gap in HSE06 is 0.28 eV, and without phonons nothing is absorbed between the two.", "The transition across r²SCAN+rVV10's least direct gap, at L, is weak: its Kane energy 2|p|²/m is 0.12 eV, as a mean over polarisations. The first transition at that point whose mean Kane energy is 1 eV or more lies 0.04 eV higher.", "Up to 7 eV, the mean ε₂, smoothed by 0.1 eV, has peaks of 60 at 0.8 eV, 15 at 2.6 eV and 5.5 at 5.9 eV.", "Light of 589 nm lies above the direct gap, so the index there is the real part of a complex one, which we haven't tested and which can change fast with the wavelength. The index rises by 0.9652 from 656 to 486 nm, for an Abbe number of 1.8, which doesn't count, since the crystal absorbs at or near those wavelengths.", "Sunlight (AM1.5G) offers 69.0 mA/cm² above the band gap of 0.28 eV, of which a film 500 nm thick on a mirror, with no reflection at its front, absorbs 66.9 by direct transitions. With only the radiative loss of a perfect absorber with that gap, a film's efficiency would be 4.1%.", "Spin–orbit coupling may invert these bands, which would make this spectrum's edge false.", "The remaining notes are on the crystal's structure and ground state.", "In r²SCAN+rVV10, a gap as narrow as this crystal's is often half the real one, or less."]}, "run_times": {"this_property": ["HSE06 single point with band energies, 3 runs (4 atoms, 5×5×5 k-mesh): from 7 s (bands at 4 k-points) to 14 s (bands at 3 k-points) on 16 vCPUs, summing to 34 s.", "r²SCAN+rVV10 single point with independent-particle optics (4 atoms, 7×7×7 k-mesh, 60 bands, k·p interpolation between the k-points): 14 s on 4 vCPUs (AMD EPYC).", "r²SCAN+rVV10 single point with independent-particle optics (4 atoms, 7×7×7 k-mesh, 1 k-point for the optics, 17 empty bands): 7 s on 4 vCPUs (AMD EPYC).", "Together these used 10 vCPU-minutes."]}}